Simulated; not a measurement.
{"formula": "FePd4Au5", "space_group": "C2/m", "property": "electric field gradients and quadrupole couplings", "method": {"name": "r²SCAN", "program": "our DFT code", "known_error": "These runs use our DFT code's usual PAW data, as the ground state did."}, "notes": ["The gradients are for atoms at rest. Vzz is the tensor's principal value of largest size. A coupling is the size of eQVzz/h, for the isotope's tabulated quadrupole moment Q (Stone, IAEA, INDC(NDS)-0833, 2021). A site's number counts its element's sites in the structure's order.", "Spin–orbit coupling is left out, which can move the gradients at and beside Au. In our tests it moved some heavy elements' by next to nothing, and Bi's in Bi₂Se₃ by over half.", "The gradients are those of the magnetic state, whose order, uneven filling of the orbitals or slight distortion can give a site a gradient or an asymmetry that the structure's symmetry forbids. Where it makes a site's atoms differ, the largest is given. An NQR line leaves out the hyperfine field of that order, which would split it.", "The remaining notes are on the crystal's structure and ground state.", "r²SCAN puts the magnetic metals Cr, Fe and Co too low in energy beside many of their compounds, so one that has been made can seem unstable, most of all where that element is among its competing phases.", "r²SCAN can give a metal moments that are too large, or that the real one lacks, and can choose the wrong order."], "caution": "Some of these results are doubtful; see the notes after them.", "values": {"sites": {"Fe": {"Vzz_1e21_V_per_m2": -4.61, "asymmetry": 0.44}, "Pd1": {"Vzz_1e21_V_per_m2": 2.77, "asymmetry": 0.14, "isotope": "105Pd", "quadrupole_coupling_size_MHz": 44.1, "highest_NQR_line_MHz": 13.2}, "Pd2": {"Vzz_1e21_V_per_m2": 4.15, "asymmetry": 0.74, "isotope": "105Pd", "quadrupole_coupling_size_MHz": 66.3, "highest_NQR_line_MHz": 18.3}, "Au1": {"Vzz_1e21_V_per_m2": -1.42, "asymmetry": 0.95, "Vzz_axis": "at 68° to its shortest bond (to Au)", "isotope": "197Au", "quadrupole_coupling_size_MHz": 18.8, "highest_NQR_line_MHz": 10.7}, "Au2": {"Vzz_1e21_V_per_m2": 1.66, "asymmetry": 0.33, "Vzz_axis": "at 66° to its shortest bond (to Pd)", "isotope": "197Au", "quadrupole_coupling_size_MHz": 22.0, "highest_NQR_line_MHz": 11.2}, "Au3": {"Vzz_1e21_V_per_m2": 6.98, "asymmetry": 0.83, "Vzz_axis": "at 56° to its shortest bond (to Pd)", "isotope": "197Au", "quadrupole_coupling_size_MHz": 92.4, "highest_NQR_line_MHz": 51.2}}}, "structure": {"cell": {"a": 14.689, "b": 2.839, "c": 8.011, "beta": 106.57}, "sites": [["Fe", "2a", 0, 0, 0], ["Pd", "4i", 0.1982, 0, 0.0993], ["Pd", "4i", 0.4038, 0, 0.7173], ["Au", "2c", 0, 0, 0.5], ["Au", "4i", 0.201, 0, 0.6011], ["Au", "4i", 0.4011, 0, 0.1882]], "relaxed_in": "r²SCAN", "starting_structure": "a calculated one from the Alexandria database"}, "ground_state": {"method": "r²SCAN", "program": "our DFT code", "energy_above_hull_meV_per_atom": 52, "magnetic_order": "ferromagnetic"}, "notes_on_the_results": {"notes": ["At Au1, a coarser mesh of k-points changes the gradient by 7%.", "At Au2, a coarser mesh of k-points changes the gradient by 8%.", "By Löwdin's projections in our DFT code, Au1's d orbitals hold 9.75 electrons, and dxy + dx²−y² − (dxz + dyz)/2 − dz² is 0.00, with z along the axis of Vzz; Au2's d orbitals hold 9.75 electrons, and dxy + dx²−y² − (dxz + dyz)/2 − dz² is −0.01, with z along the axis of Vzz; Au3's d orbitals hold 9.72 electrons, and dxy + dx²−y² − (dxz + dyz)/2 − dz² is +0.01, with z along the axis of Vzz. These counts move charge from anions to cations, so they compare only between sites with like neighbours, and to about 0.03 electron. A positive imbalance makes Vzz more positive, but uneven p orbitals, which aren't counted, often outweigh it.", "The gradient at Pd1 and Pd2 is what is left of large parts that cancel. In our repeats of gradients over 0.3 × 10²¹ V/m² that passed our other checks, our DFT code's and VASP's sizes differed by over a quarter at 3 of 36 sites of Pd.", "The gradient at Au1, Au2 and Au3 is less sure than the known error says. Those of linear gold(I) were 11 to 38% too small, and those of square-planar gold(III) up to 1.9 mm/s off, most of all where the measured one is near zero.", "At Fe, Pd1 and Pd2, a coarser mesh of k-points may change the gradient by up to a quarter, or by 0.04 × 10²¹ V/m² where it is small.", "Where the asymmetry is near 1, Vzz's sign and axis say little."]}, "run_times": {"this_property": ["Our DFT code, r²SCAN single point with electric field gradients (10 atoms, 2,695 k-points, spin-polarised): 9.4 min on 16 vCPUs (Intel Xeon).", "Our DFT code, r²SCAN single point with electric field gradients on a coarser k-mesh as a check (10 atoms, 1,344 k-points, spin-polarised): 3.1 min on 16 vCPUs (Intel Xeon).", "Our DFT code, r²SCAN single point (10 atoms, 648 k-points, spin-polarised): 83 s on 16 vCPUs (AMD EPYC).", "Together these used 3.7 vCPU-hours."]}}